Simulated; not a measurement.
{"formula": "CuAl3As2Se2", "space_group": "P-4m2", "property": "elastic stiffness", "method": {"name": "r²SCAN, from the stresses under strains of about 1% with the atoms relaxed, at 0 K", "program": "dft", "known_error": "In our tests of r²SCAN on semiconductors and insulators without moments, the bulk modulus was typically 6% from the measured one (167 crystals), and the shear modulus 4%, mostly too high (57)."}, "notes": ["The constants are the independent ones, in Voigt's notation, with x along a and y in the plane of a and b.", "The first three moduli are a polycrystal's, as Hill's means of Reuss's and Voigt's bounds, and they give the sound speeds and the Debye temperature. The hydrostatic bulk modulus is a single crystal's, in the limit of zero pressure. The minimum conductivity is Cahill's estimate of what vibrations alone would carry in the same solid fully disordered, at high temperature, and isn't the crystal's.", "An elastically stable crystal can still have unstable vibrations.", "The remaining notes are on the crystal's structure and ground state.", "r²SCAN puts Cu's and Ag's filled d levels too high, so such a compound's gap is typically 0.6 to 1.1 eV too narrow, and can close."], "values": {"bulk_modulus_GPa": 73.8, "shear_modulus_GPa": 36.9, "young_modulus_GPa": 95.0, "poisson_ratio": 0.29, "elastically_stable": true, "elastic_constants_GPa": {"C11": 135, "C12": 31.5, "C13": 56.6, "C33": 104, "C44": 47.0, "C66": 24.2}, "density_g_per_cm3": 4.22, "hydrostatic_bulk_modulus_GPa": 73.8, "bulk_modulus_bounds_GPa": [73.8, 73.8], "shear_modulus_bounds_GPa": [34.9, 39.0], "universal_anisotropy_index": 0.59, "bulk_over_shear_modulus": 2.0, "young_moduli_along_x_y_z_GPa": [105, 105, 65.8], "linear_compressibilities_along_x_y_z_per_TPa": [4.33, 4.33, 4.89], "longitudinal_sound_speed_km_per_s": 5.4, "transverse_sound_speed_km_per_s": 2.96, "mean_sound_speed_km_per_s": 3.3, "debye_temperature_K": 349, "minimum_lattice_thermal_conductivity_W_per_m_K": 0.8}, "structure": {"cell": {"a": 3.973, "c": 11.272}, "sites": [["Cu", "1a", 0, 0, 0], ["Al", "1d", 0, 0, 0.5], ["Al", "2f", 0.5, 0.5, 0.247], ["As", "2g", 0, 0.5, 0.3728], ["Se", "2g", 0, 0.5, 0.8779]], "relaxed_in": "r²SCAN", "starting_structure": "a calculated one, made by putting other elements into a structure from the Materials Project or the Crystallography Open Database and relaxing it with the learned potential PET-OMat"}, "ground_state": {"method": "r²SCAN", "program": "dft", "energy_above_hull_meV_per_atom": 10, "magnetic_order": "none"}, "run_times": {"this_property": ["r²SCAN relaxation in a fixed cell for the elastic constants, 2 runs (8 atoms, 100 k-points, 5 steps): 11 to 21 s each on 16 vCPUs (AMD EPYC).", "r²SCAN relaxation in a fixed cell for the elastic constants, 3 runs (8 atoms, 100 k-points): from 9 s (1 step) to 19 s (3 steps) on 4 vCPUs (AMD EPYC), summing to 46 s.", "Together these used 12 vCPU-minutes."]}}